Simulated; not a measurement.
{"formula": "PrFe2Ge2", "space_group": "I4/mmm", "property": "optical response and colour of a metal", "method": {"name": "r²SCAN", "program": "our DFT code", "known_error": "In our tests on 21 metals, its reflectance near 633 nm missed the measured one by 4 percentage points in the median, but by 19 to 28 in copper, TiN and AuAl₂, and in an earlier test by 38 in VN."}, "notes": ["The spectrum is that of independent particles, without local fields or spin–orbit coupling. The free electrons' damping isn't calculated, but taken as 0.1 eV. The transitions between bands are smeared by 0.1 eV, and their lifetimes, which would smooth peaks and dips, are left out.", "A reflectance is a flat surface's at normal incidence, and the colour is that of its mirror reflection in daylight. They and ε are means over polarisations. The film is free-standing and has that mean ε, and the sunlight is AM1.5G. The sphere is far smaller than the wavelength, and a value for a range is a mean over photon energy.", "These are the figures of the magnetic order that is given, and can change much with that order. The plasma energy and colour can be far off if the moments are false. The 4f electrons of Pr are held in the core, so every transition from or to them is missing.", "The lowest plasmon is taken as the first energy at which ε₁ rises through zero with an ε₂ under 2, or under 5 if that zero is sharp. The strongest peak of energy loss can lie far higher. Over 8 eV ε₁ often grazes zero, so the plasmon can be many eV wide, and another zero could have counted. Its energy hasn't been tested against measurement.", "The remaining notes are on the crystal's structure and ground state.", "Pr is calculated as trivalent, with its 4f electrons held in the core, so their moment and levels are left out. Its PAW file is pslibrary's, regenerated with an added f projector that was set by agreement with VASP.", "r²SCAN puts the magnetic metals Cr, Fe and Co too low in energy beside many of their compounds, so one that has been made can seem unstable, most of all where that element is among its competing phases.", "r²SCAN can give a metal moments that are too large, or that the real one lacks, and can choose the wrong order."], "structure": {"cell": {"a": 4.034, "c": 10.953}, "sites": [["Pr", "2a", 0, 0, 0], ["Fe", "4d", 0, 0.5, 0.25], ["Ge", "4e", 0, 0, 0.381]], "relaxed_in": "r²SCAN", "starting_structure": "a measured one from the Crystallography Open Database"}, "values": {"unscreened_plasma_energy_of_free_electrons_eV": 3.88, "least_unscreened_plasma_energy_over_polarisations_eV": 3.69, "polarisation_of_plasmon_and_onset": "along c", "lowest_plasmon_eV": 15.75, "interband_onset_eV": null, "reflectance_percent": {"450 nm": 39, "550 nm": 44, "633 nm": 47, "650 nm": 48}, "permittivity_at_633_nm": {"ε1": 0.73, "ε2": 14}, "interband_ε2": {"0.5 eV": 29, "0.75 eV": 25, "1 eV": 28, "1.25 eV": 28, "1.5 eV": 21, "2 eV": 13, "3 eV": 11, "5 eV": 11}, "colour_CIELAB": {"L*": 73, "a*": -2, "b*": 6, "C*": 6}, "sunlight_absorbed_by_an_opaque_piece_percent": 48, "daylight_through_a_10_nm_film_percent": 32, "width_of_hyperbolic_range_eV": 0.0, "absorption_of_a_small_sphere_in_water_um2_per_um3": {"400 to 700 nm": 17, "700 to 1350 nm": 6.1}, "mean_interband_ε2_from_800_to_2500_nm": 27}, "ground_state": {"method": "r²SCAN", "program": "our DFT code", "energy_above_hull_meV_per_atom": 19, "magnetic_order_without_4f_moments": "ferromagnetic"}, "notes_on_the_results": {"notes": ["The free electrons' plasma energy is 3.88 eV (3.7 across c and 4.2 along c). The plasmon is given for light polarised along c, where the crystal conducts best. That polarisation's ε₁ first rises through zero at 1.96 eV, but with an ε₂ of 12 that is too damped to count as a plasmon. The lowest zero that is sharp, or has little loss, is the plasmon at 15.75 eV.", "For light polarised along c, the ε₂ of the transitions between bands is already over 1 at 0.3 eV, the lowest energy that is looked at, so no onset is given. A clear window, in which it stays under 1 just above the plasmon, is looked for only where the plasmon lies under 5 eV.", "At 633 nm, depending on the polarisation, it reflects 48% across c and 45% along c, a contrast of 2 points by the unrounded values.", "The absorption of a small sphere of it in water has no strong, clear peak between 0.5 and 5 eV, but rises to 41 μm² per μm³ by 5 eV. The sphere's plasmon needs ε₁ near −3.5 and a small ε₂.", "From 0.68 eV to 1.46 eV, ε₁ is negative for one polarisation and positive for another, and that is the widest of several such stretches. But to count as hyperbolic it has to be larger in size than ε₂ in both, and no such range is 0.05 eV wide. Within that stretch it comes nearest at 0.84 eV, where ε is 8.9 + 27i across c and −11 + 31i along c."]}, "run_times": {"this_property": ["Our DFT code, r²SCAN single point with independent-particle optics (5 atoms, 1,152 k-points, 42 empty bands, spin-polarised): 20 min on 4 vCPUs (AMD EPYC)."]}}